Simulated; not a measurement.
{"material": "amorphous Ta₀.₇La₀.₃O₂.₂ on GaN", "family": "amorphous insulators on GaN and silicon carbide", "design": {"channel": "GaN", "host": "Ta", "guest": "La", "share": 0.3, "nitrogen": 0}, "what": "band alignment of amorphous Ta₀.₇La₀.₃O₂.₂ on GaN(0001)", "method": "The line-up is the mean of 10 stacks in r²SCAN, and the insulator's edges are the median of 6 vibrating cells in dielectric-dependent PBE0. All were quenched with the learned potential PET-MAD. The channel's edges are HSE06's, with spin–orbit coupling. The code is our DFT code, but for the channel's lattice and spin–orbit shift and the permittivity, which are VASP's. The interfaces are abrupt, with no interlayer. A stack has a gap if r²SCAN gives it over 0.3 eV at its one k-point. The others are averaged in, and the barriers are unsound if they are the majority. The optical permittivity is from r²SCAN in VASP.", "check_against_measurements": {"summary": "Barriers for holes were compared with 18 photoemission values from three groups, mostly of simple oxides on GaN. A change of insulator within one group's values was 0.63 eV off, against 1.03 eV for predicting no change, but among the metal oxides alone it was hardly better than predicting no change. Barriers for electrons failed the same check (1.6 eV off, no better than no change), and oxynitrides, the interface's own dipole and the other properties are unchecked.", "properties": {"barrier for holes": {"bar": "missed, with an error in a change of 0.63 eV, where 0.5 was allowed and predicting no change gives 1.03", "least_change_taken_as_resolved": "0.65 eV"}}, "failed": {"barrier for electrons": "an error in a change of 1.63 eV, against a bar of 0.50 and 1.60 for predicting no change"}}, "known_limit": "Against 12 measured cases on GaN and SiC, ten of this method's conduction edges were within about 0.8 eV, as often high as low. MgO's was about 3 eV too low, and that of an oxide of Al and Ti 1.5 eV too high. So a change in the barrier for electrons between insulators was no better than predicting none.", "caveats": ["By our own rule, a cell is partly crystallised if its cations' strongest Bragg peak is over half a perfect crystal's. Glassy ones have 0.15 to 0.4 of it, and some lie between.", "The hybrid's gaps of these glasses can miss those of real films by about 2 eV either way. Silica's is 9.9 eV against a measured 8.9 (Afanas'ev and Stesmans, 2000), and MgO's barriers on GaN are 2.3 eV for holes and 0.1 for electrons, against a measured 1.2 and 2.8 (Supardan and colleagues, 2019)."], "against_photoemission": "This very pair wasn't compared. In the check's Ta₂O₅ on GaN, the insulator's conduction edge over the channel's valence edge is 0.78 eV above one group's measured value, and the barrier for holes is 0.44 eV above one group's measured value. This design may miss by another amount.", "percent_of_stacks_with_a_gap": 100.0, "channel_gap_ev": 3.154, "values": {"electron_barrier_ev": 1.595, "hole_barrier_ev": 0.978, "insulator_gap_ev": 5.727, "density_g_cm3": 7.265, "optical_permittivity": 4.108}, "standard_errors_of_sampling": {"electron_barrier_ev": 0.123, "hole_barrier_ev": 0.081, "insulator_gap_ev": 0.106, "density_g_cm3": 0.095, "optical_permittivity": 0.058}, "partly_crystallised_but_counted_with_the_rest": {"stacks": "0 of 10", "cells_of_the_glass": "0 of 6"}, "definitions": "The barrier for holes is the channel's valence edge less the insulator's, and that for electrons is the insulator's conduction edge less the channel's. By our own rule, the glass's valence edge passes over one filled level for every 20 anions, which in oxides usually puts it 0.2 to 0.7 eV under the highest, and with nitrogen can put it further. Its conduction edge passes over up to as many empty levels that are spread over fewer than ten atoms.", "run_times": ["r²SCAN and HSE06 on the channel's crystal in our DFT code (4 atoms): 11 s on 16 vCPUs (Intel Xeon).", "melt, quench and vibrations of the glass with PET-MAD, 6 runs (96 atoms): 793 to 2,011 s each on 4 vCPUs (AMD EPYC, Intel Xeon).", "r²SCAN relaxation of the glass in our DFT code, 6 runs (96 atoms): 142 to 574 s each on 16 vCPUs (AMD EPYC, Intel Xeon).", "levels of the glass in our DFT code, once with HSE06 and twice with dielectric-dependent PBE0, 6 runs (96 atoms): 222 to 411 s each on 16 vCPUs (AMD EPYC, Intel Xeon).", "melt and quench of the insulator on the channel with PET-MAD, 10 runs (273 atoms): 825 to 3,302 s each on 16 vCPUs (AMD EPYC, Intel Xeon).", "r²SCAN relaxation of the stack in our DFT code, 10 runs (363 atoms): 360 to 1,024 s each on 16 vCPUs (AMD EPYC, Intel Xeon)."]}